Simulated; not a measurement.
{"formula": "Na2PdPtIn4", "space_group": "Amm2", "property": "optical response and colour of a metal", "method": {"name": "r²SCAN", "program": "dft", "known_error": "In our tests on 21 metals, its reflectance near 633 nm missed the measured one by 4 percentage points in the median, but by 19 to 28 in copper, TiN and AuAl₂, and in an earlier test by 38 in VN."}, "notes": ["The spectrum is that of independent particles, without local fields or spin–orbit coupling. The free electrons' damping isn't calculated, but taken as 0.1 eV. The transitions between bands are smeared by 0.1 eV, and their lifetimes, which would smooth peaks and dips, are left out.", "A reflectance is a flat surface's at normal incidence, and the colour is that of its mirror reflection in daylight. They and ε are means over polarisations. The film is free-standing and has that mean ε, and the sunlight is AM1.5G. The sphere is far smaller than the wavelength, and a value for a range is a mean over photon energy.", "The lowest plasmon is taken as the first energy at which ε₁ rises through zero with an ε₂ under 2, or under 5 if that zero is sharp. The strongest peak of energy loss can lie far higher. Over 8 eV ε₁ often grazes zero, so the plasmon can be many eV wide, and another zero could have counted. Its energy hasn't been tested against measurement."], "structure": {"cell": {"a": 7.96, "b": 4.264, "c": 10.363}, "sites": [["Na", "2a", 0, 0, 0], ["Na", "2b", 0.5, 0, 0.1297], ["Pd", "2a", 0, 0, 0.2828], ["Pt", "2b", 0.5, 0, 0.8463], ["In", "4c", 0.1991, 0, 0.7076], ["In", "4c", 0.3011, 0, 0.4205]], "relaxed_in": "r²SCAN", "starting_structure": "a calculated one from the Open Quantum Materials Database"}, "values": {"unscreened_plasma_energy_of_free_electrons_eV": 5.2, "least_unscreened_plasma_energy_over_polarisations_eV": 3.79, "polarisation_of_plasmon_and_onset": "along a", "lowest_plasmon_eV": 11.26, "interband_onset_eV": null, "reflectance_percent": {"450 nm": 56, "550 nm": 63, "633 nm": 68, "650 nm": 68}, "permittivity_at_633_nm": {"ε1": -11, "ε2": 16}, "interband_ε2": {"0.5 eV": 57, "0.75 eV": 41, "1 eV": 28, "1.25 eV": 29, "1.5 eV": 23, "2 eV": 15, "3 eV": 9.1, "5 eV": 4.1}, "plasmonic_quality_−ε1/ε2_at_633_nm": 0.69, "colour_CIELAB": {"L*": 83, "a*": 3, "b*": 6, "C*": 7}, "sunlight_absorbed_by_an_opaque_piece_percent": 33, "daylight_through_a_10_nm_film_percent": 31, "width_of_hyperbolic_range_eV": 0.0, "absorption_of_a_small_sphere_in_water_um2_per_um3": {"400 to 700 nm": 22, "700 to 1350 nm": 4.6}, "mean_interband_ε2_from_800_to_2500_nm": 33}, "ground_state": {"method": "r²SCAN", "program": "dft", "energy_above_hull_meV_per_atom": 5, "magnetic_order": "none"}, "notes_on_the_results": {"notes": ["The free electrons' plasma energy is 5.20 eV (6.0 along a, 5.5 along b and 3.8 along c). The plasmon is given for light polarised along a, where the crystal conducts best. With the transitions between bands, the lowest plasmon lies at 11.26 eV, where that polarisation's ε₁ rises through zero and ε₂, with the free electrons' part, is 0.79.", "For light polarised along a, the ε₂ of the transitions between bands is already over 1 at 0.3 eV, the lowest energy that is looked at, so no onset is given. A clear window, in which it stays under 1 just above the plasmon, is looked for only where the plasmon lies under 5 eV.", "At 633 nm, by axis, ε is −13 + 11i along a, −14 + 16i along b and −5.2 + 20i along c. Depending on the polarisation, it reflects 73% along a, 71% along b and 59% along c, a contrast of 14 points.", "The absorption of a small sphere of it in water has no strong, clear peak between 0.5 and 5 eV, but rises to 127 μm² per μm³ by 5 eV. The sphere's plasmon needs ε₁ near −3.5 and a small ε₂."]}, "run_times": {"this_property": ["r²SCAN single point with independent-particle optics (8 atoms, 400 k-points, 200-point k-mesh for the optics, 116 bands, k·p interpolation between the k-points): 2.9 min on 4 vCPUs (Intel Xeon)."]}}